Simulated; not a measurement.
{"formula": "K2PbUTe4", "space_group": "P2/m", "property": "electric field gradients and quadrupole couplings", "method": {"name": "r²SCAN+rVV10", "program": "dft", "known_error": "In our tests on 74 crystals, none a known magnet or with a U, 83 quadrupole couplings lay typically 10% from the measured ones, but small ones can be far off, and in four salts with nearly degenerate d orbitals Fe's Mössbauer splittings were mostly 1.6 to 3 times too large."}, "notes": ["The gradients are for atoms at rest. Vzz is the tensor's principal value of largest size. A coupling is the size of eQVzz/h, for the isotope's tabulated quadrupole moment Q (Stone, IAEA, INDC(NDS)-0833, 2021). A site's number counts its element's sites in the structure's order.", "Spin–orbit coupling is left out, which can move the gradients at and beside Pb, U and Te. In our tests it moved some heavy elements' by next to nothing, and Bi's in Bi₂Se₃ by over half.", "We haven't compared a gradient at Pb with measurement, so the known error doesn't cover it.", "The gradients are those of the magnetic state, whose order, uneven filling of the orbitals or slight distortion can give a site a gradient or an asymmetry that the structure's symmetry forbids. Where it makes a site's atoms differ, the largest is given. An NQR line leaves out the hyperfine field of that order, which would split it.", "The remaining notes are on the crystal's structure and ground state.", "A partly filled 5f shell has several states in r²SCAN, and a calculation can end in one that is up to 0.1 eV per atom above the lowest, with another gap and another ranking of the magnetic orders.", "The ground state's moments on uranium are the spins alone, without the orbital moments that spin–orbit coupling brings. The real moments on uranium, and their order, may be quite different, or they may vanish.", "With moments on an open 5f shell, the gap in r²SCAN+rVV10 was typically one to two thirds of HSE06's in our tests, both without spin–orbit coupling, which may narrow them.", "With spin–orbit coupling a gap in r²SCAN+rVV10 is usually too narrow, so it needn't be nearer the real one than the gap without.", "r²SCAN+rVV10 can choose the wrong magnetic order, or give one to a crystal that really has none."], "structure": {"cell": {"a": 8.001, "b": 4.598, "c": 8.414, "beta": 107.89}, "sites": [["K", "1a", 0, 0, 0], ["K", "1e", 0.5, 0.5, 0], ["Pb", "1f", 0, 0.5, 0.5], ["U", "1g", 0.5, 0, 0.5], ["Te", "2m", 0.2575, 0, 0.715], ["Te", "2n", 0.2746, 0.5, 0.2873]], "relaxed_in": "r²SCAN+rVV10", "starting_structure": "a calculated one from the Alexandria database"}, "values": {"sites": {"K1": {"Vzz_1e21_V_per_m2": -0.63, "asymmetry": 0.31, "Vzz_axis": "at 44° to its shortest bond (to Te)", "isotope": "39K", "quadrupole_coupling_size_MHz": 0.912, "highest_NQR_line_MHz": 0.463}, "K2": {"Vzz_1e21_V_per_m2": -0.87, "asymmetry": 0.38, "Vzz_axis": "at 46° to its shortest bond (to Te)", "isotope": "39K", "quadrupole_coupling_size_MHz": 1.27, "highest_NQR_line_MHz": 0.65}, "Pb": {"Vzz_1e21_V_per_m2": 4.33, "asymmetry": 0.44}, "U": {"Vzz_1e21_V_per_m2": null}, "Te1": {"Vzz_1e21_V_per_m2": -8.04, "asymmetry": 0.37}, "Te2": {"Vzz_1e21_V_per_m2": 7.87, "asymmetry": 0.05}}}, "ground_state": {"method": "r²SCAN+rVV10", "program": "dft", "energy_above_hull_meV_per_atom": 0, "magnetic_order": "antiferromagnetic"}, "notes_on_the_results": {"notes": ["In 10²¹ V/m², Vzz comes out as −8.69 (asymmetry 0.56) at U. That isn't given as a value, since the f shell may be partly filled, and this calculation can't be relied on for which of its orbitals are filled."]}, "run_times": {"this_property": ["r²SCAN+rVV10 single point with electric field gradients (16 atoms, 64 k-points, spin-polarised): 1.7 min on 16 vCPUs (Intel Xeon)."]}}